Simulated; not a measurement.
{"material": "P6/mmm LaCu₂(10-11) on Fd-3m YIr₂(100)", "family": "joints between two conductors", "design": {"substrate": "YIr2", "film": "LaCu2", "fit": 1}, "method": "One abrupt interface between two stoichiometric slabs in vacuum, at 0 K, with the film strained to the substrate. Each crystal was relaxed beforehand in r²SCAN+rVV10 in VASP. The learned potential PET-MAD ranked its faces and endings, and with D3 chose the arrangement, and but for a ferromagnet set the film's thinning and inner displacements and each slab's far face, which DFT holds as they are. r²SCAN+rVV10 in our DFT code (PAW, 480 eV, dipole correction) relaxed up to 6 Å on each side of the interface, and the same atoms of each slab alone, for up to three pairs of endings. The values are those of the pair with the highest work of separation less what its two cuts cost in the potential.", "check_against_measurements": {"summary": "The works were compared with published values for 30 pairs. The 6 pairs of solid elements, whose values rest on estimated surface energies, were 0.27 J/m² off (root mean square), but the 24 of a metal on a carbide, nitride or boride, mostly measured as liquid drops and then raised by 28% (the median by which the solid metals' calculated surface energies exceed their liquids' measured surface tensions), were 1.3 J/m² too high on average, and their differences hardly beat predicting none (1.15 against 1.26 J/m²). The work functions of 41 faces, nearly all of elements, were 0.31 eV off, and 0.11 eV too low on average. Works between other compounds, and the distance, are unchecked. About a fifth of the library was added after this comparison: most of its magnets, ordered alloys and semimetals, every crystal of over 24 atoms, and those with Pr, Nd or a noble gas.", "properties": {"work of separation": {"bar": "missed, with an error in a change of 1.18 J/m², against a bar of 0.45 and 1.44 for predicting no change", "least_change_taken_as_resolved": "1.45 J/m²"}, "contact potential": {"bar": "missed, with an error in a change of 0.41 eV, against a bar of 0.30 and 0.82 for predicting no change", "least_change_taken_as_resolved": "0.45 eV"}}}, "known_limit": "Where a line on other endings gives only their values, their warnings weren't printed. Such an ending may have a field, charge in its bands, next to no gap or rearranged atoms, as about half of those in a test of junctions did.", "warnings": ["Nothing tests whether the two crystals would react, or whether this interface could be grown. Other faces, endings or oxygen contents can give very different values."], "substrate": {"formula": "YIr2", "space_group": "Fd-3m", "lattice_lengths_A": [7.514, 7.514, 7.514], "face": "(100)", "cells_in_the_ending": 1, "outer_planes_before_relaxing": "Ir₂, Y at 0.9 Å, Ir₂ at 1.9 Å, Y at 2.8 Å", "bare_work_function_eV": 4.74}, "film": {"formula": "LaCu2", "space_group": "P6/mmm", "lattice_lengths_A": [4.283, 4.283, 3.848], "face": "(10-11)", "cells_in_the_ending": 1, "outer_planes_before_relaxing": "Cu, La at 0.4 Å, Cu at 0.9 Å, Cu at 2.7 Å", "bare_work_function_eV": 3.25}, "fit": "5 cells of LaCu₂(10-11) on 4 of YIr₂(100), with [10-1-2] along [011], in 112.9 Å² and 159 atoms; the film is strained by −0.6% and −0.8% in the plane and +1.2% along its normal", "values": {"work_of_separation_J_per_m2": 3.06, "shortest_distance_across_A": 2.46, "contact_potential_eV": -1.49}, "standard_errors": {"work_of_separation_J_per_m2": 0.05, "contact_potential_eV": 0.48, "shortest_distance_across_A": 0.01}, "definitions": {"work_of_separation_J_per_m2": "The energy to part the interface into two relaxed slabs, with the film still strained.", "shortest_distance_across_A": "The shortest distance between an atom of the substrate and one of the film.", "contact_potential_eV": "The film's work function less the substrate's, on the bare faces that join.", "standard_errors": "Rough allowances for tied endings, a field in a slab or charge in r²SCAN's bands. They aren't statistical, and leave out the method's own error."}, "search": ["the learned potential PET-MAD, with D3's dispersion, relaxed 32 placings of 3 pairs of endings, and has a work of separation of 3.24 J/m² for this one", "YIr₂ ends, before relaxing and in one cell of its face, in Ir₂, Y at 0.9 Å, Ir₂ at 1.9 Å, Y at 2.8 Å", "LaCu₂ ends, before relaxing and in one cell of its face, in Cu, La at 0.4 Å, Cu at 0.9 Å, Cu at 2.7 Å"], "other_endings": ["in the same DFT with YIr₂ ending in Ir, Y at 0.9 Å, Ir₂ at 1.9 Å, Y at 2.8 Å, which ranks 0.13 J/m² behind: contact potential −0.54 eV and work of separation 3.17 J/m²", "in the same DFT with YIr₂ ending in Y, Ir₂ at 0.9 Å, Y at 1.9 Å, Ir₂ at 2.8 Å, which ranks 0.59 J/m² behind: contact potential −0.02 eV and work of separation 2.48 J/m²", "another pair of endings ties with the first, in this ranking or in the potential's alone, so its values could have come first"], "bonding": "shortest distance across 2.46 Å (Cu–Ir, the film's atom first); contacts within 1.17 times their covalent radii and 0.7 Å of both atoms' shortest: Cu–Ir 15.9 per nm² at 2.46–3.10 Å, La–Ir 7.1 per nm² at 2.79–3.16 Å, Cu–Y 2.7 per nm² at 2.92–2.98 Å, La–Y 0.9 per nm² at 3.40 Å", "structure": {"cell_A": [[-10.626, 0.0, 0.0], [-5.313, -10.626, 0.0], [0.0, 0.0, 38.4]], "symbols": "Y Ir Ir Y Ir Ir Y Ir Ir Y Ir Ir Y Ir Ir Y Ir Ir Y Ir Ir Y Ir Ir Y Ir Ir Y Ir Ir Y Ir Ir Y Ir Ir Y Ir Ir Y Ir Ir Y Ir Ir Y Ir Ir Y Ir Ir Y Ir Ir Y Ir Ir Y Ir Ir Y Ir Ir Y Ir Ir Y Ir Ir Y Ir Ir Y Ir Ir Y Ir Ir Y Ir Ir Y Ir Ir Cu La Cu Cu La Cu Cu La Cu Cu La Cu Cu La Cu Cu La Cu Cu La Cu Cu La Cu Cu La Cu Cu La Cu Cu La Cu Cu La Cu Cu La Cu Cu La Cu Cu La Cu Cu La Cu Cu La Cu Cu La Cu Cu La Cu Cu La Cu Cu La Cu Cu La Cu Cu La Cu Cu La Cu Cu La Cu", "substrate_atoms": 84, "positions_from_the_learned_potential_A": [[-10.63, -2.66, 6.76], [-7.97, -4.08, 7.6], [-7.97, -1.24, 7.6], [-10.63, -5.32, 8.66], [-9.3, -2.66, 9.41], [-6.65, -2.66, 9.43], [-7.97, -5.31, 10.44], [-10.62, -1.34, 11.34], [-10.63, -3.98, 11.33], [-7.97, -2.66, 12.29], [-6.64, -5.31, 13.23], [-9.3, -5.31, 13.23], [-10.62, -2.67, 14.2], [-7.96, -4.0, 15.13], [-8.0, -1.34, 15.13], [-10.62, -5.31, 16.04], [-9.26, -2.74, 17.09], [-6.63, -2.63, 16.97], [-7.98, -5.28, 17.95], [-10.6, -1.24, 18.69], [-10.76, -4.07, 18.97], [-5.31, -2.66, 6.76], [-2.65, -4.08, 7.6], [-2.65, -1.24, 7.6], [-5.32, -5.32, 8.66], [-3.99, -2.66, 9.41], [-1.34, -2.66, 9.43], [-2.66, -5.31, 10.44], [-5.31, -1.34, 11.34], [-5.31, -3.98, 11.33], [-2.66, -2.66, 12.29], [-11.95, -5.31, 13.23], [-3.98, -5.31, 13.23], [-5.31, -2.66, 14.19], [-2.66, -3.99, 15.11], [-2.63, -1.33, 15.12], [-5.31, -5.31, 16.03], [-3.94, -2.63, 17.02], [-11.96, -2.71, 17.01], [-2.67, -5.33, 17.94], [-5.3, -1.28, 18.82], [-5.31, -3.99, 18.76], [-10.63, -7.97, 6.76], [-7.97, -9.39, 7.6], [-7.97, -6.55, 7.6], [-5.32, -0.0, 8.66], [-9.3, -7.97, 9.41], [-6.65, -7.97, 9.43], [-2.66, -0.0, 10.44], [-10.62, -6.65, 11.34], [-10.63, -9.29, 11.33], [-7.97, -7.97, 12.29], [-1.33, 0.0, 13.23], [-3.98, 0.0, 13.23], [-10.61, -7.96, 14.2], [-7.94, -9.3, 15.12], [-7.97, -6.64, 15.11], [-10.59, -10.62, 16.0], [-9.25, -7.99, 17.03], [-6.64, -7.91, 17.01], [-2.62, -0.0, 17.94], [-10.62, -6.63, 18.76], [-10.61, -9.34, 18.82], [-5.31, -7.97, 6.76], [-13.28, -9.39, 7.6], [-13.28, -6.55, 7.6], [-0.0, -0.0, 8.66], [-3.99, -7.97, 9.41], [-11.97, -7.97, 9.43], [-7.97, -0.0, 10.44], [-5.31, -6.65, 11.34], [-5.31, -9.29, 11.33], [-13.28, -7.97, 12.29], [-11.95, -10.63, 13.23], [-14.61, -10.63, 13.23], [-5.3, -7.95, 14.2], [-13.31, -9.29, 15.12], [-13.27, -6.63, 15.12], [-10.61, -0.0, 15.98], [-3.94, -7.88, 17.08], [-11.94, -8.0, 16.97], [-13.25, -10.62, 17.87], [-5.43, -6.56, 18.95], [-5.28, -9.39, 18.68], [-6.0, -10.62, 31.64], [-14.47, -8.5, 31.54], [-6.95, -8.5, 31.03], [-8.9, -8.49, 29.44], [-6.64, -10.62, 28.79], [-4.44, -8.49, 28.49], [-6.14, -8.49, 26.66], [-14.54, -10.62, 26.2], [-7.0, -10.62, 25.75], [-8.89, -10.61, 24.12], [-6.53, -8.59, 23.48], [-14.96, -10.62, 22.84], [-5.92, -10.61, 20.88], [-8.89, -2.32, 20.58], [-6.94, -8.39, 20.21], [-11.31, -8.5, 31.64], [-9.15, -6.37, 31.54], [-12.26, -6.37, 31.03], [-3.58, -6.37, 29.44], [-11.95, -8.5, 28.79], [-9.75, -6.37, 28.49], [-11.46, -6.37, 26.66], [-9.23, -8.49, 26.2], [-12.31, -8.49, 25.75], [-14.12, -8.55, 23.97], [-11.92, -6.36, 23.59], [-9.8, -8.5, 23.19], [-11.25, -8.35, 21.1], [-9.02, -10.62, 21.15], [-12.15, -6.08, 20.58], [-6.0, -6.37, 31.64], [-3.84, -4.25, 31.54], [-6.95, -4.25, 31.03], [-8.9, -4.24, 29.44], [-6.64, -6.37, 28.79], [-4.44, -4.24, 28.49], [-6.14, -4.24, 26.66], [-3.91, -6.37, 26.2], [-7.0, -6.37, 25.75], [-8.81, -6.4, 24.07], [-6.6, -4.26, 23.59], [-4.36, -6.38, 23.2], [-5.96, -6.53, 21.44], [-14.22, -8.31, 20.6], [-6.85, -4.53, 20.59], [-11.31, -4.25, 31.64], [-9.15, -2.12, 31.54], [-1.64, -2.12, 31.03], [-3.58, -2.12, 29.44], [-11.95, -4.25, 28.79], [-9.75, -2.12, 28.49], [-11.46, -2.12, 26.66], [-9.23, -4.24, 26.2], [-12.31, -4.24, 25.75], [-3.5, -4.21, 24.07], [-1.22, -2.03, 23.48], [-9.66, -4.23, 23.2], [-11.27, -4.08, 21.46], [-9.06, -6.45, 21.08], [-1.61, -2.22, 20.25], [-6.0, -2.12, 31.64], [-9.15, -10.62, 31.54], [-12.26, -10.62, 31.03], [-14.21, -10.62, 29.44], [-6.64, -2.12, 28.79], [-9.75, -10.62, 28.49], [-11.46, -10.62, 26.66], [-3.91, -2.12, 26.2], [-7.0, -2.12, 25.75], [-8.81, -2.06, 23.97], [-11.97, -10.62, 23.47], [-4.48, -2.11, 23.18], [-5.93, -2.25, 21.1], [-3.74, -4.17, 21.07], [-12.05, -10.62, 20.51]], "relaxed_positions_A": [[-10.63, -2.66, 6.76], [-7.97, -4.08, 7.6], [-7.97, -1.24, 7.6], [-10.63, -5.32, 8.66], [-9.3, -2.66, 9.41], [-6.65, -2.66, 9.43], [-7.97, -5.31, 10.44], [-10.62, -1.34, 11.34], [-10.63, -3.98, 11.33], [-7.97, -2.66, 12.29], [-6.64, -5.31, 13.23], [-9.3, -5.31, 13.23], [-10.62, -2.67, 14.18], [-7.93, -3.99, 15.12], [-7.99, -1.33, 15.12], [-10.61, -5.3, 16.03], [-9.26, -2.71, 17.04], [-6.63, -2.63, 16.98], [-7.97, -5.29, 17.95], [-10.61, -1.25, 18.68], [-10.71, -4.04, 18.91], [-5.31, -2.66, 6.76], [-2.65, -4.08, 7.6], [-2.65, -1.24, 7.6], [-5.32, -5.32, 8.66], [-3.99, -2.66, 9.41], [-1.34, -2.66, 9.43], [-2.66, -5.31, 10.44], [-5.31, -1.34, 11.34], [-5.31, -3.98, 11.33], [-2.66, -2.66, 12.29], [-11.95, -5.31, 13.23], [-3.98, -5.31, 13.23], [-5.3, -2.66, 14.18], [-2.66, -3.99, 15.1], [-2.63, -1.33, 15.12], [-5.3, -5.33, 16.03], [-3.95, -2.63, 17.01], [-11.97, -2.7, 17.0], [-2.65, -5.34, 17.95], [-5.27, -1.3, 18.83], [-5.29, -4.02, 18.73], [-10.63, -7.97, 6.76], [-7.97, -9.39, 7.6], [-7.97, -6.55, 7.6], [-5.32, -0.0, 8.66], [-9.3, -7.97, 9.41], [-6.65, -7.97, 9.43], [-2.66, -0.0, 10.44], [-10.62, -6.65, 11.34], [-10.63, -9.29, 11.33], [-7.97, -7.97, 12.29], [-1.33, 0.0, 13.23], [-3.98, 0.0, 13.23], [-10.61, -7.97, 14.18], [-7.94, -9.31, 15.12], [-7.98, -6.64, 15.1], [-10.58, -10.63, 16.01], [-9.26, -8.0, 17.01], [-6.66, -7.93, 17.01], [-2.63, -0.0, 17.96], [-10.58, -6.61, 18.73], [-10.64, -9.33, 18.81], [-5.31, -7.97, 6.76], [-13.28, -9.39, 7.6], [-13.28, -6.55, 7.6], [-0.0, -0.0, 8.66], [-3.99, -7.97, 9.41], [-11.97, -7.97, 9.43], [-7.97, -0.0, 10.44], [-5.31, -6.65, 11.34], [-5.31, -9.29, 11.33], [-13.28, -7.97, 12.29], [-11.95, -10.63, 13.23], [-14.61, -10.63, 13.23], [-5.3, -7.96, 14.18], [-13.29, -9.3, 15.12], [-13.26, -6.64, 15.11], [-10.61, -0.0, 15.99], [-3.95, -7.92, 17.03], [-11.94, -7.99, 16.97], [-13.24, -10.62, 17.88], [-5.36, -6.58, 18.89], [-5.3, -9.38, 18.68], [-6.13, -10.62, 31.74], [-14.6, -8.5, 31.64], [-7.08, -8.5, 31.12], [-9.03, -8.49, 29.53], [-6.77, -10.62, 28.88], [-4.57, -8.49, 28.58], [-6.27, -8.49, 26.75], [-14.67, -10.62, 26.3], [-7.13, -10.62, 25.84], [-8.95, -10.62, 24.16], [-6.62, -8.55, 23.52], [-15.06, -10.61, 22.93], [-5.9, -10.61, 20.9], [-8.93, -2.3, 20.66], [-6.9, -8.38, 20.28], [-11.44, -8.5, 31.74], [-9.28, -6.37, 31.64], [-12.4, -6.37, 31.12], [-3.71, -6.37, 29.53], [-12.08, -8.5, 28.88], [-9.88, -6.37, 28.58], [-11.59, -6.37, 26.75], [-9.36, -8.49, 26.3], [-12.44, -8.49, 25.84], [-14.22, -8.55, 24.03], [-11.99, -6.35, 23.63], [-9.87, -8.5, 23.24], [-11.23, -8.39, 21.11], [-9.0, -10.61, 21.19], [-12.14, -6.14, 20.58], [-6.13, -6.37, 31.74], [-3.97, -4.25, 31.64], [-7.08, -4.25, 31.12], [-9.03, -4.24, 29.53], [-6.77, -6.37, 28.88], [-4.57, -4.24, 28.58], [-6.27, -4.24, 26.75], [-4.04, -6.37, 26.3], [-7.13, -6.37, 25.84], [-8.91, -6.39, 24.14], [-6.67, -4.26, 23.63], [-4.43, -6.38, 23.24], [-5.94, -6.48, 21.38], [-14.24, -8.32, 20.66], [-6.85, -4.46, 20.59], [-11.44, -4.25, 31.74], [-9.28, -2.12, 31.64], [-1.77, -2.12, 31.12], [-3.71, -2.12, 29.53], [-12.08, -4.25, 28.88], [-9.88, -2.12, 28.58], [-11.59, -2.12, 26.75], [-9.36, -4.24, 26.3], [-12.44, -4.24, 25.84], [-3.59, -4.23, 24.13], [-1.31, -2.05, 23.53], [-9.74, -4.22, 23.25], [-11.26, -4.12, 21.4], [-9.07, -6.44, 21.11], [-1.59, -2.21, 20.3], [-6.13, -2.12, 31.74], [-9.28, -10.62, 31.64], [-12.4, -10.62, 31.12], [-14.34, -10.62, 29.53], [-6.77, -2.12, 28.88], [-9.88, -10.62, 28.58], [-11.59, -10.62, 26.75], [-4.04, -2.12, 26.3], [-7.13, -2.12, 25.84], [-8.9, -2.06, 24.03], [-12.04, -10.62, 23.53], [-4.54, -2.11, 23.24], [-5.92, -2.22, 21.13], [-3.75, -4.16, 21.09], [-12.02, -10.62, 20.53]], "largest_force_eV_per_A": 0.029}, "run_times": ["structure search with the learned potential PET-MAD and D3 (159 atoms): 359 s on 16 vCPUs (AMD EPYC).", "r²SCAN+rVV10 relaxation of a slab in our DFT code, 7 runs (75 to 159 atoms): 72 to 687 s each on 16 vCPUs (AMD EPYC, Intel Xeon).", "r²SCAN+rVV10 single point of a slab in our DFT code, 3 runs (159 atoms): 347 to 487 s each on 60 vCPUs (AMD EPYC).", "r²SCAN+rVV10 single point of a slab in our DFT code, 4 runs (75 to 84 atoms): 71 to 176 s each on 16 vCPUs (AMD EPYC, Intel Xeon)."]}